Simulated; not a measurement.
{"formula": "MgWO4", "space_group": "P2/c", "property": "the electronic and static permittivities, Born charges and optical vibrations at Γ", "method": {"name": "the dielectric response, starting from the crystal as relaxed in PBE", "program": "our DFT code", "run_in": "PBE", "as_run": ["Our DFT code calculated the response to a field and the vibrations at Γ by perturbation theory in PBE, for the relaxed crystal."], "by_quantity": ["birefringence: PBE, of the electrons alone, at long wavelengths; in size", "refractive index: PBE, of the electrons alone, at long wavelengths"], "in_general": "Perturbation theory gives the electronic permittivity and, except in most magnets, the Born charges. Where it can't take the ground state's functional, another stands in. Harmonic vibrations give the ions' part. Against measurements, r²SCAN's electronic permittivity was typically 5% off (HSE06's 2%), at worst 31% high or 66% low, and the top frequency 3%. Across 120 crystals, r²SCAN's static permittivity was typically 4% off below 20, and 21% above. Our DFT code gives the electrons' response and force constants. A repeat uses VASP. Our own scripts take slopes where runs give only forces or Berry phases, impose symmetry and sum rules, find the modes, and apply Gonze and Lee's formulas."}, "notes": ["Our DFT code calculated the response to a field and the vibrations at Γ by perturbation theory in PBE, for the relaxed crystal."], "values": {"electronic_permittivity": 4.33, "static_permittivity": 14.7, "refractive_index": 2.082, "birefringence": 0.227, "lowest_optical_vibration_at_Γ_in_cm⁻¹": 90, "highest_vibration_at_Γ_without_the_longitudinal_shift_in_cm⁻¹": 883, "highest_vibration_at_Γ_with_the_longitudinal_shift_in_cm⁻¹": 885}, "structure": {"cell": {"a": 4.737, "b": 5.757, "c": 4.97, "beta": 90.65}, "sites": [["Mg", "2e", 0, 0.1727, 0.25], ["W", "2f", 0.5, 0.6814, 0.25], ["O", "4g", 0.2432, 0.1248, 0.6006], ["O", "4g", 0.2853, 0.3923, 0.0628]], "relaxed_in": "PBE", "starting_structure": "a measured one from the Crystallography Open Database"}, "notes_on_the_results": {"notes": ["Electronic permittivity ε∞, with the ions held: 4.19 along b, and from 3.93 to 4.88 in the plane of a and c, with a mean of 4.33. Well below the gap and above the vibrations, the mean gives a refractive index of 2.082, and the birefringence is 0.227.", "Born charges in e, as means over directions: Mg +2.69 (principal values +2.38, +2.53 and +3.16), W +5.60 (principal values +4.27, +5.36 and +7.18), O1 −1.98 (principal values −3.68, −1.26 and −0.99), O2 −2.17 (principal values −3.68, −1.88 and −0.94).", "Static permittivity, with the ions free and the cell held: 12.2 along b, and from 12.2 to 19.6 in the plane of a and c, with a mean of 14.7. Of the 10.3 that the ions add to the mean, 2.27 comes from the vibration at 236 cm⁻¹ (kinetic energy 79% O and 18% W), 1.09 from that at 328 cm⁻¹ (68% Mg and 28% O) and 1.06 from that at 545 cm⁻¹ (89% O and 11% W). The lowest vibration that adds 0.1 or more is at 181 cm⁻¹ (71% O and 23% Mg), and adds 0.76. The polar vibrations' mean frequency, weighted by what each adds and taken over inverse squares, is 278 cm⁻¹.", "Optical vibrations at Γ, without the longitudinal shift, run from 90 to 883 cm⁻¹, and number 33. The lowest one's kinetic energy is 89% W, and the highest one's 96% O. With the field that a long polar wave brings, the highest frequency in any direction is 885 cm⁻¹."]}, "run_times": {"this_calculation": ["Our DFT code, PBE DFPT Γ-point phonons, permittivity and Born charges with their ground state (12 atoms, 72 k-points, 288-point k-mesh for the field's response in a reduced basis): 1.9 min on 16 vCPUs (Intel Xeon)."]}}